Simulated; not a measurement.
{"formula": "MgPd3As", "space_group": "C2/m", "property": "electric field gradients and quadrupole couplings", "method": {"name": "r²SCAN", "program": "dft", "known_error": "In our tests on 74 crystals, 83 quadrupole couplings of various elements lay typically 10% from the measured ones, and within 25% four times in five, though small ones can be far off."}, "notes": ["The gradients are for atoms at rest. Vzz is the tensor's principal value of largest size. A coupling is the size of eQVzz/h, for the isotope's tabulated quadrupole moment Q (Stone, IAEA, INDC(NDS)-0833, 2021). A site's number counts its element's sites in the structure's order."], "caution": "Some of these results are doubtful; see the notes after them.", "structure": {"cell": {"a": 14.623, "b": 3.985, "c": 5.502, "beta": 103.2}, "sites": [["Mg", "4i", 0.4097, 0, 0.2021], ["Pd", "2a", 0, 0, 0], ["Pd", "2c", 0, 0, 0.5], ["Pd", "4i", 0.1968, 0, 0.6546], ["Pd", "4i", 0.397, 0, 0.69], ["As", "4i", 0.1848, 0, 0.1727]], "relaxed_in": "r²SCAN", "starting_structure": "a calculated one from the Alexandria database"}, "values": {"sites": {"Mg": {"Vzz_1e21_V_per_m2": 0.92, "asymmetry": 0.56, "isotope": "25Mg", "quadrupole_coupling_size_MHz": 4.41, "highest_NQR_line_MHz": 1.26}, "Pd1": {"Vzz_1e21_V_per_m2": null}, "Pd2": {"Vzz_1e21_V_per_m2": null}, "Pd3": {"Vzz_1e21_V_per_m2": null}, "Pd4": {"Vzz_1e21_V_per_m2": null}, "As": {"Vzz_1e21_V_per_m2": 1.81, "asymmetry": 0.21, "Vzz_axis": "at 82° to its shortest bond (to Pd)", "isotope": "75As", "quadrupole_coupling_size_MHz": 13.6, "highest_NQR_line_MHz": 6.84}}}, "ground_state": {"method": "r²SCAN", "program": "dft", "energy_above_hull_meV_per_atom": 28, "magnetic_order": "none"}, "notes_on_the_results": {"notes": ["In 10²¹ V/m², Vzz comes out as +6.06 (asymmetry 0.79) at Pd1, −4.08 (asymmetry 0.72) at Pd2, −4.66 (asymmetry 0.05) at Pd3 and +3.84 (asymmetry 0.11) at Pd4. That isn't given as a value, since it's what is left of large parts that cancel, on which our codes have disagreed.", "By Löwdin's projections, As's p orbital along the axis of Vzz holds 1.25 electrons, and the two across it 1.23 each on average. These counts move charge from anions to cations, so they compare only between sites with like neighbours, and to about 0.03 electron. In our tests an imbalance of under 0.2 electron followed the gradient poorly.", "At Mg, a coarser mesh of k-points may change the gradient by up to a quarter, or by 0.04 × 10²¹ V/m² where it is small."]}, "run_times": {"this_property": ["r²SCAN single point with electric field gradients, 2 runs (10 atoms): 27 s (1,440 k-points) and 49 s (2,880 k-points) on 16 vCPUs (AMD EPYC).", "r²SCAN single point (10 atoms, 648 k-points): 26 s on 16 vCPUs (AMD EPYC).", "Together these used 27 vCPU-minutes."]}}